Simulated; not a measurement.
{"formula": "CaRu4B4", "space_group": "P4_2/nmc", "property": "Mössbauer parameters", "of": {"nucleus": "99Ru"}, "method": {"name": "r²SCAN", "program": "dft", "known_error": "In our tests its isomer shifts missed 11 measured ones by 0.06 mm/s on average, of a range of 1.9."}, "notes": ["The parameters are for atoms at rest. Velocities are for the γ ray of 89.4 keV. The coupling is eQVzz, for the excited level's tabulated quadrupole moment Q of +231 mb (Stone, IAEA, INDC(NDS)-0833, 2021).", "The isomer shift is against Ru metal, from the density at the nucleus by a straight line that is fitted to the measured shifts of 11 sites. Four of those are complex ions, which we calculated in salts of our own choice. We haven't compared this nucleus's calculated couplings with measured ones."], "caution": "The crystal's structure or ground state is in some doubt; see the notes after the results.", "values": {"sites": {"Ru": {"isomer_shift_mm_per_s": -0.2, "quadrupole_coupling_mm_per_s": -0.76, "Vzz_1e21_V_per_m2": -9.75, "asymmetry": 0.01, "Vzz_axis": "at 73° to its shortest bond (to B)"}}}, "structure": {"origin_choice": 2, "cell": {"a": 5.373, "c": 7.215}, "sites": [["Ca", "2a", 0.75, 0.25, 0.75], ["Ru", "8g", 0.25, 0.5051, 0.6091], ["B", "8g", 0.25, 0.0742, 0.9008]], "relaxed_in": "r²SCAN", "starting_structure": "a calculated one from the Alexandria database"}, "ground_state": {"method": "r²SCAN", "program": "dft", "energy_above_hull_meV_per_atom": 87, "magnetic_order": "none"}, "notes_on_the_results": {"notes": ["By Löwdin's projections, Ru's d orbitals hold 7.22 electrons, and dxy + dx²−y² − (dxz + dyz)/2 − dz² is +0.10, with z along the axis of Vzz. These counts move charge from anions to cations, so they compare only between sites with like neighbours, and to about 0.03 electron. A positive imbalance makes Vzz more positive, but uneven p orbitals, which aren't counted, often outweigh it.", "The remaining notes are on the crystal's structure and ground state.", "Another structure of this formula, one from Alexandria in space group P4_2/n, lies 69 meV per atom below the crystal."]}, "run_times": {"this_property": ["r²SCAN single point with electric field gradients, 2 runs (18 atoms): 11 s (567 k-points) and 20 s (864 k-points) on 16 vCPUs (Intel Xeon).", "r²SCAN single point (18 atoms, 567 k-points): 14 s on 16 vCPUs (Intel Xeon).", "Together these used 12 vCPU-minutes."]}}